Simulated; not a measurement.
{"step": "Ru(Me-amd)2(CO)2* → Ru(Me-amd)(CO)2* + Me-amd*", "covered_by": "B*, 18 in the cell, or 10.6 a nm²", "abbreviations": {"Me-amd": "N,N'-dimethylacetamidinate, C4H9N2"}, "face": "Ru(10-15)", "about": "Part of a network of reactions for the thermal atomic layer deposition of Ru on itself. The slab was cut from the crystal at rev-vdW-DF2's lattice (a = 2.711, c = 4.276 Å), and is 7.2 Å thick, with its lowest 50% of atoms held. It has narrow (0001) terraces, between steps of both close-packed sorts. In rev-vdW-DF2's tests of this slab with Cl, CO and an adatom, a finer k-mesh than the energies' moved an energy of adsorption by up to 0.01 eV (0.6%), a wider cell (where the site was the same) by 0.01 eV (0.6%), and more held layers by 0.13 eV (7.0%), where the percentages are of those energies' mean size.", "method": "Plane-wave PAW DFT in our DFT code. rev-vdW-DF2 made the structures and vibrations, from starts that learned potentials proposed, and r²SCAN+rVV10, optB88-vdW and RPBE are single points on those structures. optB88-vdW is close kin to rev-vdW-DF2, so their agreement shows little. RPBE has no dispersion, so it binds large fragments too weakly, to the slab and to each other. A star marks what is adsorbed. Energies are electronic, with no zero-point energy unless they say so. PET-MAD ran with D3 dispersion. The slab is Ru100, with its lowest 50 atoms held, in a cell of 1.69 nm² by 27.5 Å, with a dipole correction. Its k-mesh is 2×2 shifted for structures and 2×2 shifted for energies, which are extrapolated from a Gaussian smearing of 0.2 eV. Each energy had a search for lower electronic states. rev-vdW-DF2's also tested for a magnet, and the other methods have spin only where it found one. In a bond or a structure the slab's atoms are marked (s) and the layer's (l), and z is from the slab's highest atom under the layer alone. Atoms count as bonded within 1.22 times the sum of their covalent radii plus 0.1 Å, and hollows of different stacking aren't told apart. Wavenumbers are with the slab held still, so by the reduced mass the stretch of a bond to one of its atoms is too low, by up to about half where that atom is much the lighter. The layer is held still too, so the stretch of a heavy atom's bond to one of its light atoms can be several times too low. The layer serves as the surface. Its atoms stay near their places in the lowest arrangement found in which all touch the slab, and none of the slab's moves by over about 1.8 Å. Each energy is taken against that layer alone. Whatever the equation names is added to the whole layer. Whether such a layer would form, or last at a process's temperature, isn't tested here. Each reactant and product is at its lowest found, in a cell of its own with the whole layer.", "the_layer_alone_in_rev-vdW-DF2": {"copies_by_their_bonds": {"B to 5 Ru": 13, "B to 4 Ru": 4, "B to 3 Ru": 1}, "contacts_of_bonding_length_between_copies": {"B–B": 11}, "it_rebuilds_the_face": "It moves atoms of the slab by up to about 1.5 Å."}, "search": "The learned potential PET-MAD began 64 scans, and refined the lowest. DFT tried 3 of its lowest paths, and a lower one may exist. Moves between sites are taken to be faster than the step.", "known_errors": ["Against 15 barriers of small molecules on Ru, Rh, Ir and NiAl, derived from measurements (three are those of functionals that match molecular beams, one of them RPBE), the mean absolute error was 0.41 eV (46% of the mean size) in rev-vdW-DF2, 0.50 (55%) in r²SCAN+rVV10, 0.35 (39%) in optB88-vdW and 0.16 (18%) in RPBE. On average rev-vdW-DF2 put the 7 from the gas 0.56 eV (77%) too low, the 5 splittings on the surface 0.29 eV (31%) too low and the 3 recombinations 0.28 eV (22%) too high. In rev-vdW-DF2, 29 differences between them of over 0.2 eV (0.87 on average) were 58% off, and 86% had the right sign. So rev-vdW-DF2 missed our pass mark (0.2 eV and 25%, with differences under 50% off and 85% right in sign). RPBE met it. Trends between faces are barely tested. No measured case had a halogen, a precursor or a large ligand, or was on Mo or a silicide.", "In all 26 whole reactions that were checked against tabulated enthalpies (of metal halides, carbonyls and RuO₄), all four methods put the way from the gaseous precursor to the film too far uphill, by a mean 1.6 to 1.9 eV a molecule (47% to 57% of the mean size). Their spread doesn't show this error, and how it's shared among the steps is unknown.", "That check is of clean faces. Among spectators only two values were checked, water's binding among O on Ru and CO's barrier to burning among O on Rh (with 0.44 of a layer, against the measured 0.5), and the mean absolute error was 0.18 eV (20% of the mean size) in rev-vdW-DF2, 0.33 (37%) in r²SCAN+rVV10, 0.18 (21%) in optB88-vdW and 0.27 (30%) in RPBE. These are too few for a pass.", "A lower arrangement may exist. A fragment that is no step's reactant has seldom had such a start.", "Of 161 random states and tops on covered faces, a search twice as long from another seed found one lower by over 0.1 eV for 29 (18%), by 1.12 eV at most, and only a higher one for 25. It found one for 1 of the 2 that had none.", "In 14 random cases with no spin in the narrower cells, VASP's r²SCAN+rVV10 gave the saddles' heights over their two ends within 0.008 eV of this program's on average (1.0% of their mean size), and 0.04 eV at worst."], "outcome": "On the lowest proposed path DFT couldn't converge this step's saddle, so the barrier is only an estimate, which may be too high or too low. The top is no stationary point: DFT relaxed it with its reacting coordinates held where PET-MAD's path was highest, and with springs on any other bond within the adsorbate that was about to part. ", "top_above_the_reactants_eV": {"clean": {"rev-vdW-DF2": 0.14, "r²SCAN+rVV10": 0.12, "optB88-vdW": 0.08, "RPBE": 0.04}}, "top_above_the_free_molecule_eV": {"clean": {"rev-vdW-DF2": -5.53, "r²SCAN+rVV10": -6.32, "optB88-vdW": -5.47, "RPBE": -1.84}}, "in_rev-vdW-DF2": {"apart": {"Ru(Me-amd)2(CO)2*": "Ru to 1 B and 2 Ru; N to 1 B; C to 1 Ru (×2); O to 1 Ru"}, "at_the_top": {"bonds_to_the_slab_Å": {"Ru1–Ru(s)": [2.71, 2.95], "N21–B(l)": [1.52], "N27–Ru(s)": [2.1], "C32–Ru(s)": [1.86], "C34–Ru(s)": [2.01], "O35–Ru(s)": [2.21]}, "own_bonds_Å": {"Ru1–N6": 2.02, "C2–N6": 1.44, "Ru1–C7": 2.48, "N6–C7": 1.32, "C7–C8": 1.49, "Ru1–N12": 2.06, "C7–N12": 1.34, "N12–C13": 1.44, "C17–N21": 1.47, "N21–C22": 1.37, "C22–C23": 1.51, "C22–N27": 1.33, "N27–C28": 1.47, "Ru1–C32": 2.21, "C32–O33": 1.19, "Ru1–C34": 1.89, "C34–O35": 1.23}, "bader_charge_e": -0.92, "bader_charges_e": {"Ru1": 0.84, "C2": 0.36, "N6": -1.09, "C7": 1.02, "C8": 0.02, "N12": -1.06, "C13": 0.37, "C17": 0.31, "N21": -1.37, "C22": 0.98, "C23": 0.02, "N27": -1.08, "C28": 0.32, "C32": 0.68, "O33": -1.12, "C34": 0.59, "O35": -1.1}, "work_function_eV": {"the_layer_alone": 5.22, "with_it": 3.67}, "wavenumbers_cm-1": "9 32 43 48 61 75 83 93 94 102 106 111 121 123 130 137 158 173 192 197 209 228 230 234 255 256 308 312 321 341 357 381 399 418 448 450 459 483 522 543 553 568 579 633 655 783 833 918 971 1000 1006 1020 1048 1069 1072 1082 1090 1107 1113 1119 1132 1154 1195 1321 1344 1356 1370 1374 1389 1397 1406 1409 1415 1423 1424 1431 1431 1434 1438 1444 1447 1464 1479 1481 1507 1542 1745 2875 2897 2899 2907 2946 2950 2951 2964 2972 2990 2999 3002 3003 3013 3017 3039 3050 3078"}}, "notes": ["Ru(Me-amd)2(CO)2* is bound differently on the clean face (Ru to 2 Ru; N to 1 Ru (×3); C to 1 Ru (×3); N to 2 Ru; O to 1 Ru), so the two faces' values are of unlike states."], "doubts": ["Some of these results are doubtful; see the notes after them."], "notes_on_the_results": {"doubts": ["Ru(Me-amd)2(CO)2* moves an atom of the slab or the layer by 0.95 Å, so it doesn't simply lie on the face as that was cut.", "Ru(Me-amd)2(CO)2* is 0.28 eV higher in rev-vdW-DF2 in the lowest pose found with no bond past the usual limit.", "In rev-vdW-DF2 1 of 4 starts of Ru(Me-amd)2(CO)2* on the clean face didn't stay as they were. The lowest of those became Ru(Me-amd)(CO)2* + Me-amd*, 0.19 eV below the given state, which may be short-lived.", "The top moves an atom of the slab or the layer by 0.96 Å, so it doesn't simply lie on the face as that was cut."]}, "run_times": ["a search for a fragment's layers with the learned potential PET-MAD (140 atoms): 4,195 s on 16 vCPUs (Intel Xeon).", "anneals by molecular dynamics, and relaxations with a learned potential, and not DFT (118 atoms): 108 s on one shared H100.", "relaxations with a learned potential, and not DFT (118 atoms): 1 s on one shared H100.", "rev-vdW-DF2 relaxation of a slab in our DFT code, 5 runs (118 atoms): 183 to 428 s each on 16 vCPUs (AMD EPYC, Intel Xeon).", "rev-vdW-DF2 single point on a slab in our DFT code, with a search for lower electronic states, 4 runs (118 to 153 atoms): 131 to 1,285 s each on 16 vCPUs (AMD EPYC, Intel Xeon).", "a search for a fragment's poses with the learned potential PET-MAD (153 atoms): 2,731 s on 16 vCPUs (AMD EPYC).", "a search for a step's saddles with the learned potential PET-MAD (153 atoms): 9,513 s on 16 vCPUs (Intel Xeon).", "rev-vdW-DF2 search for a saddle and its ends in our DFT code, with the learned potential PET-MAD choosing the steps (153 atoms): 13,241 s on 16 vCPUs (Intel Xeon).", "r²SCAN+rVV10 single point on a slab in our DFT code, with a search for lower electronic states, 2 runs (118 to 153 atoms): 342 to 407 s each on 16 vCPUs (AMD EPYC).", "optB88-vdW single point on a slab in our DFT code, with a search for lower electronic states, 2 runs (118 to 153 atoms): 106 to 115 s each on 16 vCPUs (AMD EPYC, Intel Xeon).", "RPBE single point on a slab in our DFT code, with a search for lower electronic states, 2 runs (118 to 153 atoms): 81 to 110 s each on 16 vCPUs (Intel Xeon).", "rev-vdW-DF2 force constants of an adsorbate by finite differences in our DFT code, 6 runs (153 atoms): 1,510 to 5,949 s each on 16 vCPUs (AMD EPYC, Intel Xeon)."]}